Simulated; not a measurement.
{"formula": "YCo2B2", "space_group": "I4/mmm", "property": "pair of antisites", "of": {"defect": "B and Co on each other's sites", "charge": 0}, "method": {"name": "r²SCAN supercell, relaxed in a fixed cell", "program": "dft", "known_error": "It wasn't checked against measurement; in our tests larger cells changed it by up to 0.52 eV, and may change it by more where the two atoms aren't neighbours or leave their sites."}, "notes": ["Two nearby atoms of unlike elements, from among B, Co and Y, were exchanged in a supercell of 60 atoms that repeats every 9.4 Å, and all atoms were relaxed in the fixed cell."], "caution": "The crystal's structure or ground state is in some doubt; see the notes after the results.", "values": {"energy_to_exchange_two_nearby_atoms_eV": 3.56}, "structure": {"cell": {"a": 3.531, "c": 9.425}, "sites": [["Y", "2a", 0, 0, 0], ["Co", "4d", 0, 0.5, 0.25], ["B", "4e", 0, 0, 0.3451]], "relaxed_in": "r²SCAN", "starting_structure": "a calculated one from the Materials Project"}, "ground_state": {"method": "r²SCAN", "program": "dft", "energy_above_hull_meV_per_atom": 0, "magnetic_order": "none"}, "notes_on_the_results": {"notes": ["The cheapest pair that stays exchanged is B–Co (1.98 Å), whose exchange takes 3.56 eV.", "The mean distance to the atoms that were nearest to each site goes from 1.98 to 2.33 Å with Co on B's site (1 B and 3 Co) and from 1.98 to 1.99 Å with B on Co's site (1 Co and 3 B, which end at 1.88 to 2.33 Å). The only distance that shortens by 0.4 Å or more, to under 3.6 Å, is B–Co, from 2.92 to 2.15 Å.", "The exchanged atoms' moments: Co +0.9 μB, against +0.0 on its own site. Each is counted in a sphere whose size follows the atom's shortest bond, so part of a change can come from that. It has a moment of 1.11 μB.", "A learned potential (PET-OMat) gave DFT its first guesses, and found no other low minimum by pushing the atoms around this pair, leaving aside any in which it goes back. Also relaxed: Co–Y (4.60 Å) from its first guess, 5.02 eV higher; Co–Y (4.60 Å) from a pushed guess, 5.12 eV higher. B–Y (2.89 Å) and Co–Y (2.94 Å) don't count, since on relaxing one of the two atoms goes back to its own site. A further pair was relaxed only with that potential, which puts B–Y (3.25 Å) higher, though it can misrank them.", "The remaining notes are on the crystal's structure and ground state.", "Learned potentials relaxed some other structures of this formula and put them higher, and DFT didn't calculate them, so one may still be lower."]}, "run_times": {"this_property": ["The learned potential PET-OMat, relaxations of a supercell with an antisite pair, 2 runs (60 atoms): 39 s (1 defect position) and 43 s (4 defect positions) on 16 vCPUs (Intel Xeon).", "r²SCAN relaxation in a fixed cell, 10 runs (60 atoms, 3×3×3 k-mesh): from 52 s (5 steps) to 3.7 min (20 steps) on 16 vCPUs, summing to 21 min.", "r²SCAN single point, 10 runs (60 atoms, spin-polarised): from 60 s (3×3×3 k-mesh) to 10 min (192 k-points) on 16 vCPUs (AMD EPYC), summing to 40 min.", "r²SCAN single point, 2 runs (5 atoms): 6 s (324 k-points) and 14 s (2,304 k-points) on 4 vCPUs (AMD EPYC).", "Together these used 17 vCPU-hours.", "Its runs, timed or not, include those on the perfect crystal."]}}